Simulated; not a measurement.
{"formula": "LaGa2Al2", "space_group": "I4/mmm", "property": "optical response and colour of a metal", "method": {"name": "r²SCAN", "program": "dft", "known_error": "In our tests on 21 metals, its reflectance near 633 nm missed the measured one by 4 percentage points in the median, but by 19 to 28 in copper, TiN and AuAl₂, and in an earlier test by 38 in VN."}, "notes": ["The spectrum is that of independent particles, without local fields or spin–orbit coupling. The free electrons' damping isn't calculated, but taken as 0.1 eV. The transitions between bands are smeared by 0.1 eV, and their lifetimes, which would smooth peaks and dips, are left out.", "A reflectance is a flat surface's at normal incidence, and the colour is that of its mirror reflection in daylight. They and ε are means over polarisations. The film is free-standing and has that mean ε, and the sunlight is AM1.5G. The sphere is far smaller than the wavelength, and a value for a range is a mean over photon energy. The dip is the lowest clear local minimum from 390 to 750 nm, and its place is only rough.", "r²SCAN misplaces the f levels of La, so the transitions from or to them are unreliable.", "The lowest plasmon is taken as the first energy at which ε₁ rises through zero with an ε₂ under 2, or under 5 if that zero is sharp. The strongest peak of energy loss can lie far higher. Over 8 eV ε₁ often grazes zero, so the plasmon can be many eV wide, and another zero could have counted. Its energy hasn't been tested against measurement."], "values": {"unscreened_plasma_energy_of_free_electrons_eV": 5.24, "least_unscreened_plasma_energy_over_polarisations_eV": 4.79, "polarisation_of_plasmon_and_onset": "along c", "lowest_plasmon_eV": 13.7, "interband_onset_eV": null, "reflectance_percent": {"450 nm": 56, "550 nm": 57, "633 nm": 61, "650 nm": 62}, "permittivity_at_633_nm": {"ε1": -5.0, "ε2": 26}, "dip_in_reflectance": {"wavelength_nm": 470, "reflectance_percent": 56}, "interband_ε2": {"0.5 eV": 43, "0.75 eV": 34, "1 eV": 29, "1.25 eV": 41, "1.5 eV": 34, "2 eV": 24, "3 eV": 22, "5 eV": 8.3}, "plasmonic_quality_−ε1/ε2_at_633_nm": 0.2, "colour_CIELAB": {"L*": 81, "a*": 3, "b*": 1, "C*": 3}, "sunlight_absorbed_by_an_opaque_piece_percent": 37, "daylight_through_a_10_nm_film_percent": 19, "width_of_hyperbolic_range_eV": 0.0, "absorption_of_a_small_sphere_in_water_um2_per_um3": {"400 to 700 nm": 12, "700 to 1350 nm": 4.1}, "mean_interband_ε2_from_800_to_2500_nm": 36}, "structure": {"cell": {"a": 4.265, "c": 11.143}, "sites": [["La", "2a", 0, 0, 0], ["Ga", "4e", 0, 0, 0.386], ["Al", "4d", 0, 0.5, 0.25]], "relaxed_in": "r²SCAN", "starting_structure": "a calculated one from the Materials Project"}, "ground_state": {"method": "r²SCAN", "program": "dft", "energy_above_hull_meV_per_atom": 0, "magnetic_order": "none"}, "notes_on_the_results": {"notes": ["The free electrons' plasma energy is 5.24 eV (4.8 across c and 6.0 along c). The plasmon is given for light polarised along c, where the crystal conducts best. With the transitions between bands, the lowest plasmon lies at 13.70 eV, where that polarisation's ε₁ rises through zero and ε₂, with the free electrons' part, is 0.13.", "Up to 8 eV, the mean ε₂ of the transitions between bands has a local peak of 41 at 1.3 eV. For light polarised along c, the ε₂ of the transitions between bands is already over 1 at 0.3 eV, the lowest energy that is looked at, so no onset is given. A clear window, in which it stays under 1 just above the plasmon, is looked for only where the plasmon lies under 5 eV.", "The absorption of a small sphere of it in water has no strong, clear peak between 0.5 and 5 eV, but rises to 58 μm² per μm³ by 5 eV. The sphere's plasmon needs ε₁ near −3.5 and a small ε₂.", "From 0.91 eV to 1.38 eV, ε₁ is negative for one polarisation and positive for another, and that is the widest of several such stretches. But to count as hyperbolic it has to be larger in size than ε₂ in both, and no such range is 0.05 eV wide. Within that stretch it comes nearest at 1.03 eV, where ε is 11 + 31i across c and −13 + 36i along c."]}, "run_times": {"this_property": ["r²SCAN single point with independent-particle optics (5 atoms, 576 k-points, 42 empty bands): 2.4 min on 4 vCPUs (Intel Xeon)."]}}